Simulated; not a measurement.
{"formula": "Ta2ZnGa2Al3", "space_group": "P-4m2", "property": "electric field gradients and quadrupole couplings", "method": {"name": "r²SCAN", "program": "dft", "known_error": "In our tests on 74 crystals, 83 quadrupole couplings of various elements lay typically 10% from the measured ones, and within 25% four times in five, though small ones can be far off."}, "notes": ["The gradients are for atoms at rest. Vzz is the tensor's principal value of largest size. A coupling is the size of eQVzz/h, for the isotope's tabulated quadrupole moment Q (Stone, IAEA, INDC(NDS)-0833, 2021). A site's number counts its element's sites in the structure's order.", "Spin–orbit coupling is left out, which can move the gradients at and beside Ta. In our tests it moved some heavy elements' by next to nothing, and Bi's in Bi₂Se₃ by over half."], "caution": "Some of these results are doubtful; see the notes after them.", "values": {"sites": {"Ta": {"Vzz_1e21_V_per_m2": -14.7, "asymmetry": 0.36, "isotope": "181Ta", "quadrupole_coupling_size_MHz": 1124, "highest_NQR_line_MHz": 238}, "Zn": {"Vzz_1e21_V_per_m2": -3.82, "asymmetry": 0.0, "isotope": "67Zn", "quadrupole_coupling_size_MHz": 11.3, "highest_NQR_line_MHz": 3.38}, "Ga1": {"Vzz_1e21_V_per_m2": -3.19, "asymmetry": 0.0, "isotope": "69Ga", "quadrupole_coupling_size_MHz": 13.2, "highest_NQR_line_MHz": 6.59}, "Ga2": {"Vzz_1e21_V_per_m2": -1.91, "asymmetry": 0.0, "isotope": "69Ga", "quadrupole_coupling_size_MHz": 7.91, "highest_NQR_line_MHz": 3.96}, "Al1": {"Vzz_1e21_V_per_m2": -1.94, "asymmetry": 0.0, "Vzz_axis": "along c", "isotope": "27Al", "quadrupole_coupling_size_MHz": 6.89, "highest_NQR_line_MHz": 2.07}, "Al2": {"Vzz_1e21_V_per_m2": 4.42, "asymmetry": 0.2, "Vzz_axis": "along c", "isotope": "27Al", "quadrupole_coupling_size_MHz": 15.7, "highest_NQR_line_MHz": 4.67}}}, "structure": {"cell": {"a": 3.784, "c": 8.624}, "sites": [["Ta", "2g", 0, 0.5, 0.2533], ["Zn", "1a", 0, 0, 0], ["Ga", "1b", 0.5, 0.5, 0], ["Ga", "1c", 0.5, 0.5, 0.5], ["Al", "1d", 0, 0, 0.5], ["Al", "2g", 0, 0.5, 0.7629]], "relaxed_in": "r²SCAN", "starting_structure": "a calculated one, made by putting other elements into a structure from the Materials Project or the Crystallography Open Database and relaxing it with the learned potential PET-OMat"}, "ground_state": {"method": "r²SCAN", "program": "dft", "energy_above_hull_meV_per_atom": 58, "magnetic_order": "none"}, "notes_on_the_results": {"notes": ["By Löwdin's projections, Al1's p orbital along the axis of Vzz holds 0.83 electrons, and the two across it 0.67 each on average; Al2's p orbital along the axis of Vzz holds 0.58 electrons, and the two across it 0.79 each on average. These counts move charge from anions to cations, so they compare only between sites with like neighbours, and to about 0.03 electron. In our tests such counts followed large changes of a gradient, but not always those of about 10%.", "At Ta, Zn, Ga1 and Ga2, a coarser mesh of k-points may change the gradient by up to a quarter, or by 0.04 × 10²¹ V/m² where it is small."]}, "run_times": {"this_property": ["r²SCAN single point with electric field gradients (8 atoms, 3,150 k-points): 23 s on 16 vCPUs (Intel Xeon).", "r²SCAN single point with electric field gradients (8 atoms, 1,440 k-points): 40 s on 4 vCPUs (Intel Xeon).", "r²SCAN single point (8 atoms, 648 k-points): 32 s on 4 vCPUs (Intel Xeon).", "Together these used 11 vCPU-minutes."]}}